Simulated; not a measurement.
{"formula": "SrPd2Ge", "space_group": "Pmmn", "property": "optical response and colour of a metal", "method": {"name": "r²SCAN", "program": "dft", "known_error": "In our tests on 21 metals, its reflectance near 633 nm missed the measured one by 4 percentage points in the median, but by 19 to 28 in copper, TiN and AuAl₂, and in an earlier test by 38 in VN."}, "notes": ["The spectrum is that of independent particles, without local fields or spin–orbit coupling. The free electrons' damping isn't calculated, but taken as 0.1 eV. The transitions between bands are smeared by 0.1 eV, and their lifetimes, which would smooth peaks and dips, are left out.", "A reflectance is a flat surface's at normal incidence, and the colour is that of its mirror reflection in daylight. They and ε are means over polarisations. The film is free-standing and has that mean ε, and the sunlight is AM1.5G. The sphere is far smaller than the wavelength, and a value for a range is a mean over photon energy.", "The lowest plasmon is taken as the first energy at which ε₁ rises through zero with an ε₂ under 2, or under 5 if that zero is sharp. The strongest peak of energy loss can lie far higher. Over 8 eV ε₁ often grazes zero, so the plasmon can be many eV wide, and another zero could have counted. Its energy hasn't been tested against measurement."], "structure": {"origin_choice": 2, "cell": {"a": 4.374, "b": 6.926, "c": 5.772}, "sites": [["Sr", "2a", 0.25, 0.25, 0.1373], ["Pd", "4e", 0.25, 0.0538, 0.6287], ["Ge", "2b", 0.25, 0.75, 0.3763]], "relaxed_in": "r²SCAN", "starting_structure": "a calculated one from the Alexandria database"}, "values": {"unscreened_plasma_energy_of_free_electrons_eV": 4.31, "least_unscreened_plasma_energy_over_polarisations_eV": 1.25, "polarisation_of_plasmon_and_onset": "along a", "lowest_plasmon_eV": 11.68, "interband_onset_eV": null, "reflectance_percent": {"450 nm": 44, "550 nm": 58, "633 nm": 59, "650 nm": 60}, "permittivity_at_633_nm": {"ε1": -0.27, "ε2": 11}, "interband_ε2": {"0.5 eV": 18, "0.75 eV": 22, "1 eV": 25, "1.25 eV": 20, "1.5 eV": 16, "2 eV": 11, "3 eV": 6.6, "5 eV": 6.4}, "plasmonic_quality_−ε1/ε2_at_633_nm": 0.03, "colour_CIELAB": {"L*": 80, "a*": -3, "b*": 13, "C*": 13}, "sunlight_absorbed_by_an_opaque_piece_percent": 43, "daylight_through_a_10_nm_film_percent": 36, "width_of_hyperbolic_range_eV": 0.96, "absorption_of_a_small_sphere_in_water_um2_per_um3": {"400 to 700 nm": 29, "700 to 1350 nm": 4.4}, "mean_interband_ε2_from_800_to_2500_nm": 21}, "ground_state": {"method": "r²SCAN", "program": "dft", "energy_above_hull_meV_per_atom": 18, "magnetic_order": "none"}, "notes_on_the_results": {"notes": ["The free electrons' plasma energy is 4.31 eV (5.3 along a, 5.1 along b and 1.3 along c). The plasmon is given for light polarised along a, where the crystal conducts best. That polarisation's ε₁ first rises through zero at 2.83 eV, but with an ε₂ of 5.8 that is too damped to count as a plasmon. The lowest zero that is sharp, or has little loss, is the plasmon at 11.68 eV.", "Up to 8 eV, the mean ε₂ of the transitions between bands has a local peak of 29 at 0.9 eV. For light polarised along a, the ε₂ of the transitions between bands is already over 1 at 0.3 eV, the lowest energy that is looked at, so no onset is given. A clear window, in which it stays under 1 just above the plasmon, is looked for only where the plasmon lies under 5 eV.", "At 633 nm, by axis, ε is −10 + 7.3i along a, −8.3 + 12i along b and 17 + 12i along c. Depending on the polarisation, it reflects 72% along a, 63% along b and 44% along c, a contrast of 29 points by the unrounded values.", "The absorption of a small sphere of it in water has no strong, clear peak between 0.5 and 5 eV, but rises to 66 μm² per μm³ by 5 eV. The sphere's plasmon needs ε₁ near −3.5 and a small ε₂.", "From 1.08 eV to 2.04 eV the crystal is hyperbolic: ε₁ is negative for one polarisation and positive for another, and in both larger in size than ε₂. The loss matters least at 1.83 eV, where ε is −13 + 8.4i along a, −9.6 + 14i along b and 15 + 9.7i along c. Its lower end is set by the negative ε₁, and just beyond it ε is −37 + 38i along a. Its upper end is set by the positive ε₁, and just beyond it ε is 17 + 19i along c. The next widest such range is from 0.44 to 0.79 eV.", "The remaining notes are on the crystal's structure and ground state.", "Another structure of this formula, one from Alexandria in space group Pnma, lies 12 meV per atom below the crystal."]}, "run_times": {"this_property": ["r²SCAN single point with independent-particle optics (8 atoms, 350 k-points, 175-point k-mesh for the optics, 142 bands, k·p interpolation between the k-points): 1.7 min on 4 vCPUs (AMD EPYC)."]}}